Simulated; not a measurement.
{"title": "A matched pair for the selective deposition of Ru: Ru(tmm)(CO)₃, with BuNH₂ as the inhibitor, on Ru(0001) and on SiO₂", "precursor": "Ru(tmm)(CO)₃ [tricarbonyl(trimethylenemethane)ruthenium]", "inhibitor": "BuNH₂ [butylamine]", "co-reactant": "H₂ [hydrogen]", "series": ["Selective deposition: Ru(tmm)(CO)₃ [tricarbonyl(trimethylenemethane)ruthenium], after each inhibitor, on two surfaces. The first is bare Ru(0001), and the second is amorphous SiO₂ with 4.1 OH per nm²"], "method": "Plane-wave PAW DFT, on periodic slabs. Learned potentials quenched any glass and proposed the poses and paths, and r²SCAN+rVV10 refined the lowest, so it gives the structures, bond lengths and charges. The other functionals' energies are single points on those structures, with hybrids only where the slab has a gap. A lower pose or path may exist, and only a few sorts of first reaction were searched. On a layer those were up to three sorts at what is left of the surface, and one attack on the inhibitor.", "known_errors": "Such calculations failed our test of whether they predict a measured selectivity. A kinetic rule, which we fixed beforehand, turned their energies into a call of growth on one surface, on the other, or with no selectivity. It was right for 22 of 50 published cases (44%), where always saying “no selectivity” is right for 25. Of the 25 selective cases it got 6 and had 3 backwards, and it called 9 of the other 25 selective. Where all the functionals agreed it was right for 19 of 38. On 24 further cases it got 11, as does that same guess. This tests the slabs, the energies and that rule together, and says nothing of any one energy's accuracy. The simpler comparisons of rates that are given here weren't tested themselves, and neither they nor the methods' agreement should be read as a forecast of whether or where a film grows. Each surface is one small, ideal patch, which is taken to stay as it is. A rate is that of the most reactive site that was found, however scarce, so a face with few such sites can seem as reactive as one with many. Steps, grain boundaries, dirt, later reactions, the precursor's decomposition in the gas and the growth of nuclei are left out, so a ratio of first steps' rates isn't a film's selectivity. This method's transition states missed our check against measurements: r²SCAN+rVV10 put 18 of 19, mostly of small molecules on silicon and metals, lower against the gas than experiments do, and was off by 0.38 eV on average (76% of their mean size, or 3.7 decades in a rate at 250 °C), and rev-vdW-DF2 by 0.30 eV (59%). A second check judged r²SCAN+rVV10's mean errors by pass marks that we fixed beforehand. Its measurements are mostly of small molecules, and its desorptions mostly of weakly bound ones, near 200 K. The 55 free-energy barriers to desorption from metals were 22% off, mostly too high, which passes, but is no better than guessing one value for all (rev-vdW-DF2 was 30% off, mostly too low, and misses). Without Au and Ag r²SCAN+rVV10's error is 32%, which would miss. The 31 on bare oxides and graphite were 18% off, which passes (rev-vdW-DF2 was 29% off, and misses). The 20 prefactors of desorption were 1.5 decades off, mostly too high, which only just passes, but is no better than guessing one value for all. The 16 free-energy barriers to a first reaction on metals were 26% off, mostly too low, which misses (rev-vdW-DF2 was 26% off, mostly too low, and misses). The 14 free-energy barriers to a layer's decomposition on metals were 51% off, mostly too high, which misses, and is no better than guessing one value for all (rev-vdW-DF2 was 50% off, and misses). The worst was four times too high, in a perfect layer that left its fragments no free site, and 3 more layers gave no value. The 10 chances that a precursor reacts at a collision were 4.2 decades off, too high in 8, which misses, and is no better than guessing one value for all (rev-vdW-DF2 was 4.0 decades off, too high in 8, and misses). About half of those references are our estimates from the dose that saturates a face, whereas the calculation is for its best site. The 12 chances that H₂ or CH₄ reacts at a collision with a metal were 1.6 decades off, too high in 12, which passes (rev-vdW-DF2 was 1.0 decades off, too high in 10, and passes). The 43 full layers' densities were 27% off, which misses. On metals the outcome was right for 42 of 43 molecules that react on heating, and 18 of 27 that leave whole, which misses. Another 5 of its slowest cases hadn't ended. No rate was checked for a precursor of Mo, Ru or Hf, on a native oxide, or for any precursor on a layer. The SiO₂ slab isn't in its lowest form. The values here count from the slab as it was prepared, unless they say otherwise.", "definitions": "Energies are electronic ones, in eV, with no zero-point term. A binding energy, a top and a reaction energy count from the surface and the molecule apart, and are negative where they lie lower. A reaction's top is its highest saddle, or what stands in for one, and its products may lie higher still. Its barrier is that top above the whole molecule's bound state, as it's given. No barrier was searched between that state and the gas or a path's start, so the desorption barrier is taken as the binding's size. A reaction's values are those of the site where its path was followed, and its product may lie lower at another. A table of the fastest reaction's rates takes each method's own fastest at each temperature. But on a layer each reaction's way in from the gas was followed too, and gives the top where it's the harder step. A layer's loss counts from the intact layer, with any co-reactant apart. It's that of one of the better-held molecules, so a weaker one may go sooner, and the last ones later. A method that has no value for it is given r²SCAN+rVV10's in the fates. Those and the uptakes are a freshly dosed layer's, before any co-reactant. A star marks what is bound to the surface, and ·H a molecule or ligand that has taken up a hydrogen.", "rates": {"about": "Rates are by transition-state theory, from each named method's energies on r²SCAN+rVV10's structures, with a value for each temperature. The spread is the range of the methods' logarithms. rev-vdW-DF2 and optB88-vdW are close kin, so their agreement shows little. Gases are ideal, with their translation, rigid rotation, symmetry number and spin. Calculated vibrations are r²SCAN+rVV10's harmonic ones, of the whole molecule and of the surface's light atoms that it engages. A small imaginary one counts as real, and any under 50 cm⁻¹ is raised to that. Estimated vibrations come from a rule of ours, which turns a gas's rigid motions into soft vibrations and is fitted to calculated ones, so their prefactors are only typical ones. On 919 calculated states, most of them outside that fit, it misses the free energy's thermal part by 12% on average (about 13-fold in a rate at 280 °C), and by far more with bulky ligands, so it's shifted to match a like calculated state where there is one. For a bulky precursor that is bonded or reacting on an insulator's layer, that shift instead comes from fits of ours to how tightly its structure is held, made on about 4,000 calculated states. With each face left out in turn, they miss those states' thermal part by 5% on average (about threefold in a rate at 250 °C). They're less sure in the most crowded states, and at a top that is no saddle. On a conductor's layer the same fits are used, and are less sure, since they were made on insulators. They're corrected there by half of their mean miss on the clean face, for that precursor or else for others. Every site is taken to cover 0.2 nm², to match the calculated one, to ignore its neighbours and to trap each molecule that strikes it while it's empty. Desorption follows from that by detailed balance. “At once” marks a constant over kT/h, about 10¹³ s⁻¹, where this theory fails and no spread is given. A reaction's rate is how fast an unreacted site is converted for good, if that were its only reaction. A product can fall back until its by-product leaves, or until a further step uses it up, which is assumed to take a second. Only the time that a site spends unreacted is counted, unless a reaction's note says otherwise, so a rate can exceed that step's. A layer's group that leaves as a molecule counts as lost only once it's in the gas. An H atom that splits off an arriving molecule on a metal is assumed not to return. The rate includes the wait for a molecule, so it can't exceed the collisions, and methods that all reach that limit may still differ on the barrier. Tunnelling, other conformers and a weakly bound molecule's free gliding are left out, so the spread isn't the whole error. These are single steps on an ideal face, and not rates of growth.", "celsius": [150, 250, 350], "pressures_Pa": {"precursor": 10, "inhibitor": 100, "co-reactant": 100}}, "surfaces": {"Ru(0001)": {"is": "bare Ru(0001)", "work_function_eV": {"r²SCAN+rVV10": 5.15}}, "SiO₂": {"is": "amorphous SiO₂ with 4.1 OH per nm²", "note": "This is one patch of 1.5 nm² of one glass, whose sites differ from each other and from other patches'. It has strained small rings, and hollows about 5 Å deep.", "its_form_here": "These are the values of another form of the surface, 0.02 eV below the prepared one in r²SCAN+rVV10, to which it relaxed once a molecule was taken off.", "slab's_band_edges_from_the_vacuum_eV": {"r²SCAN+rVV10": {"highest_filled": -7.92, "lowest_empty": -1.73}, "HSE06-D3(BJ)": {"highest_filled": -8.86, "lowest_empty": -1.55}}}}, "precursor_on_the_clean_surfaces": {"Ru(0001)": {"cell": "1.01 nm², 64 atoms before the gas, 3×3 k-points and 540 eV", "doubts": ["Some of these results are doubtful; see the notes after them."], "whole_molecule": {"held_by": "10 bonds between its C and the face's Ru, 3 bonds between its Ru and the face's Ru and 1 bond between its O and the face's Ru", "shortest_distances_Å": {"its C to the face's Ru": 2.0, "its Ru to the face's Ru": 2.66, "its O to the face's Ru": 2.19}, "its_most_stretched_bond": "Ru–C, by 61%", "bader_charge_of_the_bound_molecule_e": -1.39, "binding_energy_eV": {"r²SCAN+rVV10": -4.17, "rev-vdW-DF2": -3.54, "optB88-vdW": -3.2, "spread": "0.97 eV (23%)"}, "vibrations": "calculated", "desorption": {"log10_prefactor_per_second_at_250_C": 18.9, "log10_rate_constant_per_second": {"r²SCAN+rVV10": [-32.3, -22.5, -15.8], "rev-vdW-DF2": [-24.7, -16.3, -10.7], "optB88-vdW": [-20.7, -13.1, -8.0], "spread": [11.6, 9.4, 7.8]}}}, "fastest_reaction_by_r²SCAN+rVV10_at_250_C": {"equation": "Ru(tmm)(CO)₃ → C₇H₅O₃Ru* + H*, by C–H scission", "doubts": ["Its top is the highest structure on the lowest way through all that DFT's search calculated, and may be no true saddle.", "Some of these results are doubtful; see the notes after them."], "sort": "scission of one of its C–H bonds", "lengths_at_its_top_Å": {"C–H, parting": 1.57}, "bader_charge_of_the_gas's_atoms_at_its_end_e": -1.74, "barrier_eV": {"r²SCAN+rVV10": 0.26, "rev-vdW-DF2": 0.26, "optB88-vdW": 0.31, "spread": "0.05 eV (19%)"}, "top_eV": {"r²SCAN+rVV10": -3.91, "rev-vdW-DF2": -3.27, "optB88-vdW": -2.89, "spread": "1.02 eV (26%)"}, "reaction_energy_eV": {"r²SCAN+rVV10": -4.55, "rev-vdW-DF2": -3.88, "optB88-vdW": -3.49, "spread": "1.06 eV (23%)"}, "vibrations": "calculated", "log10_prefactor_per_second_at_250_C": 13.1, "notes_on_the_results": {"doubts": ["An approximate top stands in for its transition state, so its rate is rough."]}}, "log10_rate_of_the_fastest_reaction_per_site_per_second": {"r²SCAN+rVV10": [4.2, 4.2, 4.1], "rev-vdW-DF2": [4.2, 4.2, 4.1], "optB88-vdW": [4.2, 4.2, 4.1], "spread": [0.0, 0.0, 0.0]}, "other_reactions": [{"equation": "Ru(tmm)(CO)₃ → Ru(tmm)(CO)₂* + CO*", "doubts": ["Some of these results are doubtful; see the notes after them."], "r²SCAN+rVV10": {"reaction_energy_eV": -4.26}, "notes_on_the_results": {"doubts": ["At 250 °C its product mostly falls back.", "Its top has no imaginary vibration among the atoms that were moved, so it's very flat, or needs more of the face to move.", "Its reaction energy is that of a lower form of the product, to which no way was calculated."]}}], "notes_on_the_results": {"doubts": ["The bound molecule has a bond far longer than in the gas (Ru–C, by 61%), so it's only loosely called whole. Its binding, and the barriers that count from it, are those of a molecule that has already opened or partly come apart."]}}, "SiO₂": {"cell": "1.45 nm², 101 atoms before the gas, 1×1 k-points and 540 eV", "whole_molecule": {"held_by": "1 hydrogen bond between its O and the face's H", "shortest_distances_Å": {"its O to the face's H": 2.04}, "bader_charge_of_the_bound_molecule_e": 0.04, "binding_energy_eV": {"r²SCAN+rVV10": -0.86, "rev-vdW-DF2": -0.73, "optB88-vdW": -1.06, "HSE06-D3(BJ)": -0.93, "ωB97M-V": -0.89, "spread": "0.33 eV (38%)"}, "vibrations": "calculated", "desorption": {"log10_prefactor_per_second_at_250_C": 17.6, "log10_rate_constant_per_second": {"r²SCAN+rVV10": [8.8, 10.5, 11.6], "rev-vdW-DF2": [10.3, 11.7, 12.7], "optB88-vdW": [6.3, 8.5, 9.9], "HSE06-D3(BJ)": [7.9, 9.8, 11.0], "ωB97M-V": [8.4, 10.2, 11.4], "spread": [4.0, 3.2, 2.8]}}}, "fastest_reaction_by_r²SCAN+rVV10_at_250_C": {"equation": "O–H* + Ru(tmm)(CO)₃ → O–Ru(CO)₃(tmm·H)*", "doubts": ["Some of these results are doubtful; see the notes after them."], "sort": "addition of the face's O–H to its tmm ligand and its Ru", "lengths_at_its_top_Å": {"O–H, parting": 1.51, "H–C, forming": 1.3, "Ru–O, forming": 3.41}, "bader_charge_of_the_gas's_atoms_at_its_end_e": 0.73, "barrier_eV": {"r²SCAN+rVV10": 1.03, "rev-vdW-DF2": 0.96, "optB88-vdW": 0.96, "HSE06-D3(BJ)": 1.05, "ωB97M-V": 1.02, "spread": "0.09 eV (9%)"}, "top_eV": {"r²SCAN+rVV10": 0.17, "rev-vdW-DF2": 0.24, "optB88-vdW": -0.1, "HSE06-D3(BJ)": 0.12, "ωB97M-V": 0.13, "spread": "0.34 eV (200%)"}, "reaction_energy_eV": {"r²SCAN+rVV10": -1.23, "rev-vdW-DF2": -1.05, "optB88-vdW": -1.39, "HSE06-D3(BJ)": -1.19, "ωB97M-V": -1.33, "spread": "0.34 eV (28%)"}, "vibrations": "calculated", "log10_prefactor_per_second_at_250_C": 12.0, "notes_on_the_results": {"doubts": ["By r²SCAN+rVV10 at 250 °C its product mostly falls back, so its rate rests on the assumed further step, and would be higher if that is quicker.", "Its reaction energy is that of a lower form of the product, to which no way was calculated."]}}, "log10_rate_of_the_fastest_reaction_per_site_per_second": {"r²SCAN+rVV10": [-3.4, -3.8, -5.5], "rev-vdW-DF2": [-4.3, -5.5, -6.9], "optB88-vdW": [-0.3, -2.2, -4.2], "HSE06-D3(BJ)": [-2.8, -4.1, -5.8], "ωB97M-V": [-3.0, -3.0, -4.6], "spread": [4.0, 3.3, 2.7]}, "other_reactions": [{"equation": "Ru(tmm)(CO)₃ → Ru(tmm)(CO)₂* + CO", "doubts": ["Some of these results are doubtful; see the notes after them."], "r²SCAN+rVV10": {"reaction_energy_with_the_by_product_in_the_gas_eV": 0.93}, "notes_on_the_results": {"doubts": ["Its saddle is very loose, or another motion's."]}}]}}, "inhibitor_on_the_clean_surfaces": {"Ru(0001)": {"cell": "1.01 nm², 64 atoms before the gas, 3×3 k-points and 510 eV", "whole_molecule": {"held_by": "1 bond between its N and the face's Ru", "shortest_distances_Å": {"its N to the face's Ru": 2.21}, "bader_charge_of_the_bound_molecule_e": 0.09, "binding_energy_eV": {"r²SCAN+rVV10": -1.85, "rev-vdW-DF2": -1.6, "optB88-vdW": -1.65, "spread": "0.25 eV (14%)"}, "vibrations": "calculated", "desorption": {"log10_prefactor_per_second_at_250_C": 18.1, "log10_rate_constant_per_second": {"r²SCAN+rVV10": [-3.1, 1.0, 3.7], "rev-vdW-DF2": [-0.2, 3.3, 5.7], "optB88-vdW": [-0.7, 2.9, 5.3], "spread": [2.9, 2.3, 2.0]}}}, "fastest_reaction_by_r²SCAN+rVV10_at_250_C": {"equation": "BuNH₂ → C₄H₁₀N* + H*, by C–H scission", "doubts": ["Some of these results are doubtful; see the notes after them."], "sort": "scission of one of its C–H bonds", "lengths_at_its_top_Å": {"C–H, parting": 1.55}, "bader_charge_of_the_gas's_atoms_at_its_end_e": -0.46, "barrier_eV": {"r²SCAN+rVV10": 0.59, "rev-vdW-DF2": 0.6, "optB88-vdW": 0.72, "spread": "0.13 eV (22%)"}, "top_eV": {"r²SCAN+rVV10": -1.25, "rev-vdW-DF2": -1.01, "optB88-vdW": -0.93, "spread": "0.32 eV (26%)"}, "reaction_energy_eV": {"r²SCAN+rVV10": -2.12, "rev-vdW-DF2": -1.77, "optB88-vdW": -1.63, "spread": "0.49 eV (23%)"}, "vibrations": "calculated", "log10_prefactor_per_second_at_250_C": 12.8, "notes_on_the_results": {"doubts": ["By r²SCAN+rVV10 at 250 °C its H could return within a second, so its rate holds only if that H is carried off."]}}, "log10_rate_of_the_fastest_reaction_per_site_per_second": {"r²SCAN+rVV10": [5.5, 5.4, 5.4], "rev-vdW-DF2": [5.5, 5.4, 5.4], "optB88-vdW": [5.3, 5.4, 5.4], "spread": [0.2, 0.0, 0.0]}, "other_reactions": [{"equation": "BuNH₂ → C₄H₁₀N* + H*, by N–H scission", "r²SCAN+rVV10": {"reaction_energy_eV": -2.02}}]}, "SiO₂": {"cell": "1.45 nm², 101 atoms before the gas, 1×1 k-points and 540 eV", "whole_molecule": {"held_by": "1 hydrogen bond between its N and the face's H and 1 hydrogen bond between its H and the face's O", "shortest_distances_Å": {"its N to the face's H": 1.41, "its H to the face's O": 2.0}, "bader_charge_of_the_bound_molecule_e": 0.14, "binding_energy_eV": {"r²SCAN+rVV10": -1.31, "rev-vdW-DF2": -1.29, "optB88-vdW": -1.5, "HSE06-D3(BJ)": -1.35, "ωB97M-V": -1.23, "spread": "0.27 eV (21%)"}, "vibrations": "calculated", "desorption": {"log10_prefactor_per_second_at_250_C": 18.3, "log10_rate_constant_per_second": {"r²SCAN+rVV10": [3.4, 6.2, 8.2], "rev-vdW-DF2": [3.6, 6.5, 8.3], "optB88-vdW": [1.1, 4.4, 6.6], "HSE06-D3(BJ)": [2.9, 5.8, 7.8], "ωB97M-V": [4.3, 7.0, 8.8], "spread": [3.2, 2.6, 2.2]}}}, "fastest_reaction_by_r²SCAN+rVV10_at_250_C": {"equation": "OH* + BuNH₂ → C₄H₁₀N* + H₂O", "doubts": ["Some of these results are doubtful; see the notes after them."], "sort": "condensation of its N–H with the face's O–H group", "lengths_at_its_top_Å": {"N–H, parting": 1.24, "O–H, parting": 1.53, "Si–N, forming": 1.81, "H–O, forming": 1.24}, "barrier_eV": {"r²SCAN+rVV10": 1.67, "rev-vdW-DF2": 1.64, "optB88-vdW": 1.77, "HSE06-D3(BJ)": 1.78, "ωB97M-V": 1.69, "spread": "0.14 eV (8%)"}, "top_eV": {"r²SCAN+rVV10": 0.35, "rev-vdW-DF2": 0.36, "optB88-vdW": 0.27, "HSE06-D3(BJ)": 0.43, "ωB97M-V": 0.46, "spread": "0.19 eV (54%)"}, "reaction_energy_with_the_by_product_in_the_gas_eV": {"r²SCAN+rVV10": 0.26, "rev-vdW-DF2": 0.23, "optB88-vdW": 0.15, "HSE06-D3(BJ)": 0.19, "ωB97M-V": 0.23, "spread": "0.11 eV (42%)"}, "the_same_with_the_product_settled_to_a_lower_form_which_the_rates_do_not_use_eV": {"r²SCAN+rVV10": 0.15, "rev-vdW-DF2": 0.1, "optB88-vdW": -0.06, "HSE06-D3(BJ)": 0.05, "ωB97M-V": 0.1, "spread": "0.21 eV (140%)"}, "desorption_barrier_of_the_by_product_eV": {"r²SCAN+rVV10": 0.5, "rev-vdW-DF2": 0.47, "optB88-vdW": 0.53, "HSE06-D3(BJ)": 0.46, "ωB97M-V": 0.46, "spread": "0.07 eV (14%)"}, "vibrations": "calculated", "log10_prefactor_per_second_at_250_C": 12.5, "notes_on_the_results": {"doubts": ["Another proposed path, which might be lower, came to nothing in DFT."]}}, "log10_rate_of_the_fastest_reaction_per_site_per_second": {"r²SCAN+rVV10": [-6.9, -4.1, -3.4], "rev-vdW-DF2": [-6.6, -4.0, -3.5], "optB88-vdW": [-8.2, -4.3, -2.8], "HSE06-D3(BJ)": [-8.2, -4.8, -4.0], "ωB97M-V": [-7.1, -5.1, -4.3], "spread": [1.6, 1.1, 1.5]}, "other_reactions": [{"equation": "BuNH₂ → C₄H₁₀N* + H*, by N–H scission, opening one of the face's Si–O bonds", "r²SCAN+rVV10": {"reaction_energy_eV": -0.61}, "notes_on_the_results": {"doubts": ["At 250 °C its product mostly falls back."]}}]}}, "inhibitor_layers": {"Ru(0001)": {"form": "a layer of C₄H₁₀N from BuNH₂, held by C–Ru and N–Ru bonds (BuNH₂ → C₄H₁₀N* + ½ H₂)", "molecules_in_the_cell": 4, "molecules_per_nm2": 2.5, "height_Å": 4.2, "bonds_to_the_face": {"C–Ru": {"for_each_molecule": 1.0, "mean_Å": 2.17}, "N–Ru": {"for_each_molecule": 1.0, "mean_Å": 2.19}}, "share_of_the_face_hidden_from_above": 0.8, "widest_opening_from_above_Å": 2.3, "widest_opening_with_one_missing_Å": 4.7, "energy_of_adding_the_first_eV": {"r²SCAN+rVV10": -1.46, "rev-vdW-DF2": -1.25, "optB88-vdW": -1.18, "spread": "0.28 eV (19%)"}, "loss_by_heat": {"equation": "C₄H₁₀N* → C₄H₉N + H*", "doubts": ["Some of these results are doubtful; see the notes after them."], "top_eV": {"r²SCAN+rVV10": 0.69, "rev-vdW-DF2": 0.67, "optB88-vdW": 0.84, "spread": "0.17 eV (25%)"}, "note": "In r²SCAN+rVV10 its top is crossed far faster than this, and the rate is set by the escape of what leaves.", "reaction_energy_with_the_by_product_adsorbed_eV": {"r²SCAN+rVV10": -0.05, "rev-vdW-DF2": -0.06, "optB88-vdW": 0.08, "spread": "0.14 eV"}, "reaction_energy_with_the_by_product_in_the_gas_eV": {"r²SCAN+rVV10": 1.7, "rev-vdW-DF2": 1.5, "optB88-vdW": 1.64, "spread": "0.20 eV (12%)"}, "vibrations": "calculated", "log10_rate_per_molecule_per_second": {"r²SCAN+rVV10": [-1.1, 2.8, 5.4], "rev-vdW-DF2": [1.2, 4.7, 7.0], "optB88-vdW": [1.1, 4.6, 6.8], "spread": [2.3, 1.9, 1.6]}, "notes_on_the_results": {"doubts": ["The layer is crowded, in that its weakest molecule gains 0.6 eV less than a lone one in r²SCAN+rVV10. Any one molecule's loss can relieve that, so a fast loss may only thin the layer.", "Its molecules also rest on the face by a fully bonded N, O or S. Scissions at that atom weren't searched, so the layer may go far sooner than this."]}}, "loss_by_H₂": {"equation": "C₄H₁₀N* + H₂ → BuNH₂ + H*", "doubts": ["Some of these results are doubtful; see the notes after them."], "reaction_energy_with_the_by_product_in_the_gas_eV": {"r²SCAN+rVV10": 0.3, "rev-vdW-DF2": 0.24, "optB88-vdW": 0.37, "spread": "0.13 eV (43%)"}, "vibrations": "calculated", "notes_on_the_results": {"doubts": ["This is of H₂'s binding. No bound state of the whole molecule was found.", "The layer is crowded, in that its weakest molecule gains 0.6 eV less than a lone one in r²SCAN+rVV10. Any one molecule's loss can relieve that, so a fast loss may only thin the layer."]}}}, "SiO₂": {"form": "a layer of C₄H₁₀N from BuNH₂, held by N–Si bonds, in place of some of the face's OH (BuNH₂ + OH* → C₄H₁₀N* + H₂O)", "molecules_in_the_cell": 5, "molecules_per_nm2": 3.4, "height_Å": 3.7, "bonds_to_the_face": {"N–Si": {"for_each_molecule": 1.0, "mean_Å": 1.7}}, "hydrogen_bonds": {"the face's O–H to its N": {"for_each_molecule": 0.2, "mean_Å": 1.83}, "its N–H to the face's O": {"for_each_molecule": 0.2, "mean_Å": 1.93}}, "share_of_the_face_hidden_from_above": 0.85, "widest_opening_from_above_Å": 2.6, "widest_opening_with_one_missing_Å": 2.5, "face's_protons_left_in_the_cell": {"O–H": 1}, "energy_of_adding_the_first_eV": {"r²SCAN+rVV10": 0.05, "rev-vdW-DF2": -0.01, "optB88-vdW": -0.16, "HSE06-D3(BJ)": -0.09, "ωB97M-V": -0.04, "spread": "0.21 eV"}, "notes_on_the_results": {"doubts": ["By r²SCAN+rVV10 this form wouldn't be taken up in 100 s at 100 Pa and then stay for a second, between 100 and 300 °C, so the layer may not form.", "At 200 °C, with the inhibitor at 100 Pa and what it gives off at 0.1 Pa, this layer's free energy is about 0.4 eV a cell above that of a layer of 1 molecule, by r²SCAN+rVV10 and a lone molecule's thermal terms. So it would fill only with more of the inhibitor, or less of that gas."]}}}, "precursor_on_a_full_layer": {"Ru(0001)": {"note": "These take the layer as given, though r²SCAN+rVV10 doesn't show it to stay at 250 or 350 °C.", "cell": "1.57 nm², with 160 atoms in the slab and its layer, 2×2 k-points and a cutoff of 540 eV", "not_searched": ["No attack on the inhibitor was searched, since none of the usual sorts suits it and this precursor."], "whole_molecule": {"held_by": "no bond or hydrogen bond, going by distances", "shortest_distances_Å": {"its H to an inhibitor's H": 2.08}, "height_of_its_Ru_above_the_undisturbed_layer's_highest_heavy_atom_Å": 1.7, "bader_charge_of_the_bound_molecule_e": -0.04, "binding_energy_eV": {"r²SCAN+rVV10": -0.63, "rev-vdW-DF2": -0.53, "optB88-vdW": -0.81, "spread": "0.28 eV (44%)"}, "vibrations": "estimated", "desorption": {"log10_prefactor_per_second_at_250_C": 17.6, "log10_rate_constant_per_second": {"r²SCAN+rVV10": [11.4, 12.6, "at once"], "rev-vdW-DF2": [12.6, "at once", "at once"], "optB88-vdW": [9.3, 10.9, 11.9], "spread": [3.3, null, null]}}}, "fastest_reaction_by_r²SCAN+rVV10_at_250_C": {"equation": "Ru(tmm)(CO)₃ → C₇H₅O₃Ru* + H*, by C–H scission", "doubts": ["Some of these results are doubtful; see the notes after them."], "sort": "scission of one of its C–H bonds", "lengths_at_its_top_Å": {"C–H, parting": 1.57}, "barrier_eV": {"r²SCAN+rVV10": 0.33, "rev-vdW-DF2": 0.53, "optB88-vdW": 0.73, "spread": "0.40 eV (121%)"}, "reaction_energy_eV": {"r²SCAN+rVV10": -0.72, "rev-vdW-DF2": -0.39, "optB88-vdW": -0.46, "spread": "0.33 eV (46%)"}, "vibrations": "estimated", "log10_prefactor_per_second_at_250_C": 11.9, "notes_on_the_results": {"doubts": ["By r²SCAN+rVV10 at 250 °C its H could return within a second, so its rate holds only if that H is carried off.", "The search moved inhibitors by up to 2.3 Å across the face, and the energies include that. No barrier to those moves was calculated, so the layer may block more than this shows."]}}, "log10_rate_of_the_fastest_reaction_per_site_per_second": {"r²SCAN+rVV10": [3.4, 2.4, 1.8], "rev-vdW-DF2": [0.0, -0.4, -0.6], "optB88-vdW": [0.8, 0.3, 0.0], "spread": [3.4, 2.8, 2.4]}, "notes_on_the_results": {"doubts": ["The whole precursor binds more strongly once it has entered between the inhibitors, which is listed as a reaction."]}}, "SiO₂": "It wasn't calculated, since this layer isn't shown to stay at any of these temperatures, by any of the methods."}, "precursor_on_a_layer_with_one_molecule_missing": {"Ru(0001)": {"note": "These take the layer as given, though r²SCAN+rVV10 doesn't show it to stay at 250 or 350 °C.", "cell": "1.57 nm², with 145 atoms in the slab and its layer, 2×2 k-points and a cutoff of 540 eV", "not_searched": ["No further reaction was searched, since in the learned potential the precursor reacts freely with the face itself."], "whole_molecule": {"held_by": "bonding of its C to the face's Ru, bonding of its Ru to the face's Ru, bonding of its O to the face's Ru and hydrogen bonding of its O to an inhibitor's H", "shortest_distances_Å": {"its Ru to the face's Ru": 2.6, "its C to the face's Ru": 1.99}, "height_of_its_Ru_above_the_undisturbed_layer's_highest_heavy_atom_Å": -2.0, "bader_charge_of_the_bound_molecule_e": -1.67, "binding_energy_eV": {"r²SCAN+rVV10": -3.99, "rev-vdW-DF2": -3.39, "optB88-vdW": -3.25, "spread": "0.74 eV (19%)"}, "vibrations": "estimated", "desorption": {"log10_prefactor_per_second_at_250_C": 19.5, "log10_rate_constant_per_second": {"r²SCAN+rVV10": [-27.7, -18.7, -12.5], "rev-vdW-DF2": [-20.5, -12.9, -7.7], "optB88-vdW": [-18.9, -11.5, -6.6], "spread": [8.8, 7.2, 5.9]}}}, "fastest_reaction_by_r²SCAN+rVV10_at_250_C": {"equation": "Ru(tmm)(CO)₃ → Ru(tmm)(CO)₂* + CO*", "doubts": ["Some of these results are doubtful; see the notes after them."], "sort": "scission of its Ru–CO bond", "lengths_at_its_top_Å": {"Ru–C, parting": 2.9}, "barrier_eV": {"r²SCAN+rVV10": 0.11, "rev-vdW-DF2": 0.12, "optB88-vdW": 0.07, "spread": "0.05 eV (45%)"}, "top_eV": {"r²SCAN+rVV10": -3.88, "rev-vdW-DF2": -3.27, "optB88-vdW": -3.18, "spread": "0.70 eV (18%)"}, "reaction_energy_eV": {"r²SCAN+rVV10": -4.12, "rev-vdW-DF2": -3.56, "optB88-vdW": -3.45, "spread": "0.67 eV (16%)"}, "vibrations": "estimated", "log10_prefactor_per_second_at_250_C": 13.2, "notes_on_the_results": {"doubts": ["By r²SCAN+rVV10 at 250 °C its product mostly falls back, so its rate rests on the assumed further step, and would be higher if that is quicker, as when its parts move apart on the metal or one of them desorbs."]}}, "log10_rate_of_the_fastest_reaction_per_site_per_second": {"r²SCAN+rVV10": [2.0, 1.7, 1.5], "rev-vdW-DF2": [2.4, 2.1, 1.8], "optB88-vdW": [2.7, 2.3, 2.0], "spread": [0.7, 0.6, 0.5]}, "other_reactions": [{"equation": "Ru(tmm)(CO)₃ → its products* (Ru–C parted)", "doubts": ["Some of these results are doubtful; see the notes after them."], "r²SCAN+rVV10": {"reaction_energy_eV": -3.86}, "notes_on_the_results": {"doubts": ["No barrier was found.", "At 250 °C its product mostly falls back.", "That nothing hinders its way from the gas is the learned potential's finding alone.", "The search moved inhibitors by up to 1.6 Å across the face, and the energies include that. No barrier to those moves was calculated, so the layer may block more than this shows."]}}]}, "SiO₂": "It wasn't calculated, since this layer isn't shown to stay at any of these temperatures, by any of the methods."}, "comparison": {"about": "These are calculated steps on ideal slabs, and no forecast of whether or where a film grows, even where the methods agree. A rule that we built on such steps called 22 of 50 published cases of selective deposition rightly (44%), where always saying “no selectivity” gets 25. What follows comes from the same states as the rates above. The precursor's uptake is how often an empty site gains it for at least a second. Where the bound molecule stays that long, every collision is assumed to count, less any that a calculated saddle before that state turns back. Otherwise it's the collisions times the chance of its likeliest reaction that leaves its central atom there. It has a range where a product can fall back or carry that atom off, or where the whole molecule, if it ignored its neighbours, would fill most sites but leaves within a second, as the further step that uses that state up takes a second or no time. Where r²SCAN+rVV10 has a by-product leave within that second, its calculated exit is the further step, and gives no range. By our own criterion the inhibitor stays where a lone molecule takes the layer's form within 100 s at 100 Pa, and then can't return to the gas within a second. A form that loses an H to a metal, or an acidic one to a bare metallic nitride's N or a metal's adsorbed O (whose hop to the metal is assumed), stays instead unless it's over 0.2 eV uphill in free energy, with that H adsorbed or gone as H₂ at 0.1 Pa, and always where we lack the H's energy. The layer is then taken to be complete, unless heat removes one of its molecules, or takes one over the top of a scission on a metal (other than a β hydrogen's), within a second, which may only thin it, and the precursor then has no rate. Nor has it where a form that wouldn't last crosses such a top, or loses one of two fragments other than H, sooner than it returns to the gas. Otherwise, where no form stays the surface is taken to be clean, though a few molecules may still break there, and where only another form does, whose layer wasn't calculated, the precursor has no rate. A layer is full by our own cut-off on what a further molecule gains, and a missing molecule's site is as it was before the inhibitor came. Further bonds, cross-links and reactions of a molecule's leftover ligands are left out, and only a few sorts of loss were searched. A form that has given off a by-product is assumed not to return, though on a hydroxylated oxide it might, by taking a neighbouring OH's proton.", "the_inhibitor's_fate": {"Ru(0001)": {"note": "These leave out a possible way of decomposing, which wasn't searched.", "r²SCAN+rVV10": ["stays but loses a further H", "thins or decomposes", "thins or decomposes"], "rev-vdW-DF2": ["thins or decomposes", "thins or decomposes", "thins or decomposes"], "optB88-vdW": ["thins or decomposes", "thins or decomposes", "thins or decomposes"]}, "SiO₂": {"r²SCAN+rVV10": ["reacts too slowly to stay", "reacts too slowly to stay", "reacts too slowly to stay"], "rev-vdW-DF2": ["reacts too slowly to stay", "reacts too slowly to stay", "reacts too slowly to stay"], "optB88-vdW": ["reacts too slowly to stay", "reacts too slowly to stay", "reacts too slowly to stay"], "HSE06-D3(BJ)": ["reacts too slowly to stay", "reacts too slowly to stay", "reacts too slowly to stay"], "ωB97M-V": ["reacts too slowly to stay", "reacts too slowly to stay", "reacts too slowly to stay"]}}, "log10_of_the_precursor's_uptake_on_Ru(0001)_over_that_on_SiO₂": {"without the inhibitor": {"r²SCAN+rVV10": [7.6, 8.0, "7.0 to 9.6"], "rev-vdW-DF2": [8.5, "7.9 to 9.6", "7.5 to 11.0"], "optB88-vdW": [4.5, "4.7 to 6.4", "4.8 to 8.3"], "spread": [4.0, 3.3, 2.7]}}, "at_250_C": {"without the inhibitor": "By r²SCAN+rVV10, on Ru(0001) the precursor binds by 4.2 eV and stays, and is assumed to be taken up at every collision, which is an upper limit, as any barrier on its way in is left out. On Ru(0001) its bound state already has a bond far longer than in the gas, and so is partly reacted. On SiO₂ the precursor is taken up by reacting (O–H* + Ru(tmm)(CO)₃ → O–Ru(CO)₃(tmm·H)*), at about 10^-4 s⁻¹. Its calculated uptake is at least tenfold faster on Ru(0001) by all 3 methods."}}, "run_times": {"about": "Measured hours of all the calculations that this pair draws on, most of which other records share. A card is a GPU.", "programs": ["dft", "dft", "PET-MAD-S 1.6.0", "dft-python", "simple-dftd3 1.7"], "r²SCAN+rVV10": {"core_hours": 2342.44}, "rev-vdW-DF2": {"core_hours": 241.88}, "optB88-vdW": {"core_hours": 272.38}, "HSE06-D3(BJ)": {"core_hours": 2.61, "card_hours": 0.14}, "ωB97M-V": {"core_hours": 25.49, "card_hours": 0.23}, "searches, and other runs": {"core_hours": 513.22, "card_hours": 0.31}}}